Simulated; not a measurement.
{"formula": "Cs2Li3GaS4", "space_group": "Ibam", "property": "spin–orbit splittings at the band edges", "method": {"name": "r²SCAN with spin–orbit coupling", "program": "dft", "known_error": "In our tests on 11 semiconductors with no atom heavier than tellurium, r²SCAN's split-off energies were typically 5% under the measured ones (in Carrier and Wei, arXiv:cond-mat/0403409), while its gaps are usually too narrow, and its spin splittings have had only one test against measurement (Sakano et al., arXiv:1205.3005)."}, "notes": ["The bands, and so the gap, were made self-consistent with spin–orbit coupling, with no atom moved.", "The crystal has an inversion, which with time reversal keeps every level twofold, so no band's spins are split.", "Coordinates of k are in the reciprocal axes of the conventional cell.", "The remaining notes are on the crystal's structure and ground state.", "The gap in r²SCAN is typically 20 to 30% too narrow, by our tests."], "structure": {"cell": {"a": 5.845, "b": 11.644, "c": 13.995}, "sites": [["Cs", "8j", 0.2381, 0.1266, 0], ["Li", "4a", 0, 0, 0.25], ["Li", "8g", 0, 0.2432, 0.25], ["Ga", "4b", 0.5, 0, 0.25], ["S", "16k", 0.2298, 0.3822, 0.1594]], "relaxed_in": "r²SCAN", "starting_structure": "a guess, made by putting other elements into another crystal's structure, and relaxing or resizing it with learned potentials"}, "values": {"r²SCAN_gap_without_the_coupling_eV": 3.77, "r²SCAN_gap_with_the_coupling_eV": 3.77, "valence_top_at": "zone-boundary point k = (0, 0, 1)", "conduction_bottom_at": "zone-boundary point k = (0, 0, 1)", "valence_spin_splitting_meV": 0, "valence_spin_splitting_coefficient_α_eV_Å": 0, "conduction_spin_splitting_meV": 0, "conduction_spin_splitting_coefficient_α_eV_Å": 0}, "ground_state": {"method": "r²SCAN", "program": "dft", "energy_above_hull_meV_per_atom": 0, "magnetic_order": "none"}, "notes_on_the_results": {"notes": ["Without the coupling, neither edge is a threefold level that lies clear of the other bands, so no split-off energy is given."]}, "run_times": {"this_property": ["r²SCAN+SOC single point with band energies (20 atoms, 24 k-points, with a search for the band edges over many further k-points): 28 s on 16 vCPUs (Intel Xeon)."]}}